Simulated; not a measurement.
{"formula": "Sc8GeP3Te4", "space_group": "R-3m", "property": "plasma frequency and Fermi velocity", "method": {"name": "r²SCAN", "program": "The DFT code and BoltzTraP2 26.3.1", "known_error": "In our tests on 28 metals, its plasma frequencies missed the measured ones by 13% in the median and were mostly too high, most of all in the magnets Fe and FeSn, at 1.7 and 2.6 times the measured."}, "notes": ["BoltzTraP2 interpolated the bands from 489 irreducible k-points. The sums over the Fermi surface are at 300 K, without spin–orbit coupling. The plasma frequency is Drude's, unscreened. All electrons are taken to have one mean free path λ, which isn't calculated. Correlations that make electrons heavier are left out."], "structure": {"cell": {"a": 7.864, "c": 19.959}, "sites": [["Sc", "6c", 0, 0, 0.2646], ["Sc", "18h", 0.1653, 0.8347, 0.5965], ["Ge", "3a", 0, 0, 0], ["P", "9e", 0.5, 0, 0], ["Te", "3b", 0, 0, 0.5], ["Te", "9d", 0.5, 0, 0.5]], "relaxed_in": "r²SCAN", "starting_structure": "a calculated one from the Alexandria database"}, "values": {"plasma_frequency_eV": 3.35, "rms_fermi_velocity_1e5_m_per_s": 4.92, "resistivity_times_mean_free_path_1e-16_ohm_m2": 22.2, "lowest_plasma_frequency_eV": 2.16, "highest_plasma_frequency_eV": 3.81, "resistivity_times_mean_free_path_along_best_axis_1e-16_ohm_m2": 17.4, "resistivity_times_mean_free_path_along_worst_axis_1e-16_ohm_m2": 50.4}, "ground_state": {"method": "r²SCAN", "program": "dft", "energy_above_hull_meV_per_atom": 31, "magnetic_order": "none"}, "notes_on_the_results": {"notes": ["The plasma frequency is 3.81 eV in the ab plane and 2.16 along c, with a root mean square of 3.35. On their own k-mesh, these sums have 0.39 states per eV and atom at the Fermi level.", "The resistivity times λ is 17.4 × 10⁻¹⁶ Ω m² in the ab plane and 50.4 along c, with a harmonic mean of 22.2."]}, "run_times": {"this_property": ["r²SCAN single point with band energies, 7 runs (16 atoms, 5×5×5 k-mesh): from 6 s (bands at 32 k-points) to 37 s (bands at 489 k-points) on 16 vCPUs (AMD EPYC), summing to 2.6 min.", "BoltzTraP2, band interpolation and Boltzmann transport, 4 runs (16 atoms, 5 bands): from 2 s (80 irreducible k-points) to 3 s (489 irreducible k-points) on 4 vCPUs (AMD EPYC), summing to 11 s.", "Together these used 42 vCPU-minutes."]}}